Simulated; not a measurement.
{"formula": "CoMnSc2O6", "space_group": "P2_1/c", "property": "electric field gradients and quadrupole couplings", "method": {"name": "r²SCAN+U (U = 2.3 eV on Co and 1.7 eV on Mn)", "program": "dft", "known_error": "In our tests on 74 crystals, none a known magnet or with a U, 83 quadrupole couplings lay typically 10% from the measured ones, but small ones can be far off, and in four salts with nearly degenerate d orbitals Fe's Mössbauer splittings were mostly 1.6 to 3 times too large."}, "notes": ["The gradients are for atoms at rest. Vzz is the tensor's principal value of largest size. A coupling is the size of eQVzz/h, for the isotope's tabulated quadrupole moment Q (Stone, IAEA, INDC(NDS)-0833, 2021). A site's number counts its element's sites in the structure's order.", "The gradients are those of the magnetic state, whose order, uneven filling of the orbitals or slight distortion can give a site a gradient or an asymmetry that the structure's symmetry forbids. Where it makes a site's atoms differ, the largest is given. An NQR line leaves out the hyperfine field of that order, which would split it.", "The remaining notes are on the crystal's structure and ground state.", "In our tests on oxides, the gap in r²SCAN with a U missed measured ones by 0.5 eV on average, and was about as often too wide as too narrow.", "r²SCAN+U can choose the wrong magnetic order, or give one to a crystal that really has none."], "caution": "Some of these results are doubtful; see the notes after them.", "values": {"sites": {"Co": {"Vzz_1e21_V_per_m2": 9.86, "asymmetry": 0.81, "isotope": "59Co", "quadrupole_coupling_size_MHz": 100, "highest_NQR_line_MHz": 19.9}, "Mn": {"Vzz_1e21_V_per_m2": -2.21, "asymmetry": 0.26, "isotope": "55Mn", "quadrupole_coupling_size_MHz": 17.6, "highest_NQR_line_MHz": 5.21}, "Sc": {"Vzz_1e21_V_per_m2": -4.62, "asymmetry": 0.99, "isotope": "45Sc", "quadrupole_coupling_size_MHz": 24.6, "highest_NQR_line_MHz": 4.71}, "O1": {"Vzz_1e21_V_per_m2": 5.93, "asymmetry": 0.24, "isotope": "17O", "quadrupole_coupling_size_MHz": 3.67, "highest_NQR_line_MHz": 1.09}, "O2": {"Vzz_1e21_V_per_m2": 6.83, "asymmetry": 0.25, "isotope": "17O", "quadrupole_coupling_size_MHz": 4.23, "highest_NQR_line_MHz": 1.25}, "O3": {"Vzz_1e21_V_per_m2": 6.54, "asymmetry": 0.39, "isotope": "17O", "quadrupole_coupling_size_MHz": 4.05, "highest_NQR_line_MHz": 1.18}}}, "structure": {"cell": {"a": 5.009, "b": 5.35, "c": 8.937, "beta": 123.25}, "sites": [["Co", "2a", 0, 0, 0], ["Mn", "2d", 0.5, 0, 0.5], ["Sc", "4e", 0.2153, 0.0736, 0.7444], ["O", "4e", 0.1329, 0.1839, 0.436], ["O", "4e", 0.2432, 0.7052, 0.419], ["O", "4e", 0.4074, 0.0647, 0.2647]], "relaxed_in": "r²SCAN+U (U = 2.3 eV on Co and 1.7 eV on Mn)", "starting_structure": "a guess, made by putting other elements into a known structure and scaling its cell"}, "ground_state": {"method": "r²SCAN+U", "program": "dft", "energy_above_hull_meV_per_atom": 33, "magnetic_order": "ferromagnetic"}, "notes_on_the_results": {"notes": ["Where the asymmetry is near 1, Vzz's sign and axis say little.", "The remaining notes are on the crystal's structure and ground state.", "The electrons with a U may settle in several states, and this is the lowest that a search found in this cell."]}, "run_times": {"this_property": ["r²SCAN+U single point with electric field gradients (20 atoms, 192 k-points, spin-polarised): 35 s on 16 vCPUs (AMD EPYC)."]}}